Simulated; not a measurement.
{"step": "Al(N(CH3)2)(dmap)* → Al(dmap)* + N(CH3)2*", "abbreviations": {"dmap": "1-dimethylamino-2-propoxide, C5H12NO"}, "face": "θ-CuAl₂(001)", "about": "Part of a network of reactions for the thermal atomic layer deposition of CuAl2 on itself. The slab was cut from the crystal at rev-vdW-DF2's lattice (a = 6.044, c = 4.870 Å), and is 7.1 Å thick, with its lowest 55% of atoms held and Al outermost. In rev-vdW-DF2 it had the lowest surface energy of 29 endings of 9 low-index faces that aren't polar, each in its smallest cell, at chemical potentials midway between those of the film's equilibria with its two neighbouring solids. In rev-vdW-DF2's tests of this slab with Cl, CO and an adatom, a finer k-mesh than the energies' moved an energy of adsorption by up to 0.07 eV (5.8%), a wider cell (where the site was the same) by 0.02 eV (1.8%), and more held layers by 0.10 eV (8.0%), where the percentages are of those energies' mean size. The film is taken to be this form of the crystal, though it may grow in another, or be amorphous.", "method": "Plane-wave PAW DFT in our DFT code. rev-vdW-DF2 made the structures and vibrations, from starts that learned potentials proposed, and r²SCAN+rVV10, optB88-vdW and RPBE are single points on those structures. optB88-vdW is close kin to rev-vdW-DF2, so their agreement shows little, and RPBE has no dispersion, so it binds large fragments too weakly. A star marks what is adsorbed. Each fragment is alone in its cell on a clean face, where a film that grows is crowded and rough. Energies are electronic, with no zero-point energy unless they say so. The slab is Al80Cu30, with its lowest 60 atoms held, in a cell of 1.83 nm² by 25 Å, with a dipole correction. Its k-mesh is 2×2 shifted for structures and 3×3 for energies, which are extrapolated from a Gaussian smearing of 0.2 eV. Each energy had a search for lower electronic states. rev-vdW-DF2's also tested for a magnet, and the other methods have spin only where it found one. Wavenumbers are with the slab held still, so by the reduced mass the stretch of a bond to one of its atoms is too low, by up to about half where that atom is much the lighter. Reactants and products are each at their lowest found, and apart, from runs that aren't among those timed here. Atoms count as bonded within 1.22 times the sum of their covalent radii plus 0.1 Å, and hollows of different stacking aren't told apart.", "search": "The learned potential PET-MAD began 18 scans and 40 guesses with the bonds half made, and refined the lowest, which it also tried at 24 other places. Another learned potential climbed from 32 copies of the lowest tops. DFT tried 3 of the lowest paths, and a lower one may exist. Moves between sites and conformers are taken to be faster than the step. One calculator jumped between all these structures, which is the likely cause of any warning on its trajectory's energy.", "known_errors": ["Against 15 barriers of small molecules on Ru, Rh, Ir and NiAl, derived from measurements (three are those of functionals that match molecular beams, one of them RPBE), the mean absolute error was 0.41 eV (46% of the mean size) in rev-vdW-DF2, 0.50 (55%) in r²SCAN+rVV10, 0.35 (39%) in optB88-vdW and 0.16 (18%) in RPBE. On average rev-vdW-DF2 put the 7 from the gas 0.56 eV (77%) too low, the 5 splittings on the surface 0.29 eV (31%) too low and the 3 recombinations 0.28 eV (22%) too high. In rev-vdW-DF2, 29 differences between them of over 0.2 eV (0.87 on average) were 58% off, and 86% had the right sign. So rev-vdW-DF2 missed our pass mark (0.2 eV and 25%, with differences under 50% off and 85% right in sign). RPBE met it. Trends between faces are barely tested. No measured case had a halogen, a precursor or a large ligand, or was on Mo or a silicide.", "In all 26 whole reactions that were checked against tabulated enthalpies (of metal halides, carbonyls and RuO₄), all four methods put the way from the gaseous precursor to the film too far uphill, by a mean 1.6 to 1.9 eV a molecule (47% to 57% of the mean size). Their spread doesn't show this error, and how it's shared among the steps is unknown.", "A random 162 steps were searched again on PET-MAD alone, about three times as hard and from another seed. In rev-vdW-DF2 its top was over 0.1 eV lower (about 14% of a typical barrier) in 24, and that much higher in 11. Only 10 of the lower ones were converged saddles that lead to the products, and those were at most 0.5 eV lower.", "As a test of the program alone, VASP made r²SCAN+rVV10 single points on the same structures for 1099 steps of smaller fragments without spin. Its barriers differed from our DFT code's by a mean 0.004 eV (0.6% of their mean size), and by at most 0.03."], "outcome": "The top is a saddle that was converged on DFT's forces, with a negative curvature along its mode. DFT relaxations from its two sides gave the structures before and after it. Those could stop at 0.05 eV/Å, so either may be a shelf and no true minimum.", "top_above_the_reactants_eV": {"rev-vdW-DF2": 0.74, "r²SCAN+rVV10": 0.89, "optB88-vdW": 0.72, "RPBE": 0.51, "range": "0.38 eV, 53% of their mean size (0.17 eV without RPBE)"}, "reaction_energy_eV": {"rev-vdW-DF2": 0.27, "r²SCAN+rVV10": 0.13, "optB88-vdW": 0.32, "RPBE": 0.04, "range": "0.28 eV, 147% of their mean size (0.19 eV without RPBE)", "signs": "agree"}, "rates": {"about": "By transition-state theory, at kT/h over the highest in free energy of the top and the two sides, with no tunnelling, diffusion or count of equivalent paths. Where two fragments meet, a constant is per site, and is to be multiplied by both coverages. The adsorbate's atoms vibrate harmonically on a rigid slab, with imaginary modes and those under 50 cm⁻¹ raised to that, which understates the entropy of what is loosely bound.", "°C": [200, 300, 400], "forward": {"rev-vdW-DF2_zero_point_change_to_the_top_eV": -0.07, "rev-vdW-DF2_prefactor_over_the_top_at_300_°C_per_s": "3.0e+13", "log10_rate_constant_per_s": {"rev-vdW-DF2": [6.2, 7.6, 8.5], "r²SCAN+rVV10": [4.6, 6.2, 7.3], "optB88-vdW": [6.5, 7.7, 8.6], "RPBE": [8.7, 9.6, 10.2], "range": [4.1, 3.4, 2.9], "range_without_RPBE": [1.9, 1.5, 1.3]}}, "backward": {"rev-vdW-DF2_zero_point_change_to_the_top_eV": -0.02, "rev-vdW-DF2_prefactor_over_the_top_at_300_°C_per_s": "1.8e+12", "log10_rate_constant_per_s": {"rev-vdW-DF2": [7.4, 8.3, 8.9], "r²SCAN+rVV10": [4.3, 5.7, 6.7], "optB88-vdW": [8.2, 8.9, 9.4], "RPBE": [7.4, 8.3, 8.9], "range": [3.9, 3.2, 2.7], "range_without_RPBE": [3.9, 3.2, 2.7]}}}, "in_rev-vdW-DF2": {"apart": {"Al(N(CH3)2)(dmap)*": "Al to 4 Al and 1 Cu; O to 1 Al; N to 1 Al", "Al(dmap)*": "Al to 4 Al and 1 Cu; O to 1 Al", "N(CH3)2*": "N to 2 Al"}, "along_the_path": {"before": {"eV_against_the_top_on_the_structures_mesh": -0.78, "parting_Al1–N25_Å": 1.98, "bonded": "Al to 4 Al and 1 Cu; O to 1 Al; N to 1 Al"}, "top": {"eV_against_the_top_on_the_structures_mesh": 0.0, "parting_Al1–N25_Å": 3.81, "bonded": "Al to 3 Al and 1 Cu; O to 1 Al; N to 1 Al"}, "after": {"eV_against_the_top_on_the_structures_mesh": -0.27, "parting_Al1–N25_Å": 4.22, "bonded": "Al to 4 Al and 1 Cu; O to 1 Al; N to 2 Al"}}, "at_the_top": {"bonds_to_the_slab_Å": {"Al1–Al(s)": [2.55, 2.58, 2.97], "Al1–Cu(s)": [2.6], "O8–Al(s)": [1.92], "N25–Al(s)": [1.9]}, "own_bonds_Å": {"C2–C6": 1.52, "Al1–O8": 1.89, "C6–O8": 1.44, "C6–C9": 1.53, "Al1–N12": 2.14, "C9–N12": 1.49, "N12–C13": 1.49, "N12–C17": 1.48, "C21–N25": 1.45, "N25–C26": 1.45}, "bader_charge_e": "not given, as its basins were doubtful", "work_function_eV": {"clean": 4.06, "with_it": 2.98}, "d_band_centre_of_the_bonded_atoms_when_clean_eV": -3.81, "largest_move_of_a_slab_atom_Å": 0.53, "wavenumbers_cm-1": "10 53 57 66 90 100 110 142 145 152 168 180 231 234 237 244 250 256 268 285 292 294 348 397 408 464 487 489 521 588 812 842 904 920 932 985 1002 1033 1050 1065 1068 1077 1106 1115 1133 1159 1173 1209 1230 1256 1294 1313 1353 1360 1374 1390 1396 1401 1412 1414 1423 1425 1430 1432 1437 1440 1446 1450 1453 2806 2818 2866 2867 2874 2915 2917 2924 2938 2951 2959 2979 3003 3007 3011 3016 3036 3044", "structure_Å": "Al1 0.00 0.00 1.61; C2 2.53 -2.63 3.64; H3 3.22 -3.02 2.87; H4 3.10 -2.51 4.58; H5 1.73 -3.36 3.79; C6 1.97 -1.29 3.20; H7 2.80 -0.59 3.00; O8 1.20 -1.41 1.99; C9 1.01 -0.70 4.23; H10 0.23 -1.45 4.44; H11 1.53 -0.45 5.17; N12 0.34 0.50 3.66; C13 1.22 1.69 3.73; H14 2.17 1.50 3.21; H15 1.42 1.95 4.79; H16 0.73 2.54 3.23; C17 -0.93 0.80 4.37; H18 -1.41 1.66 3.89; H19 -0.73 1.04 5.43; H20 -1.60 -0.06 4.31; C21 -1.28 -4.26 2.81; H22 -0.67 -4.84 2.11; H23 -0.60 -3.86 3.60; H24 -1.98 -4.96 3.32; N25 -2.00 -3.20 2.14; C26 -2.85 -2.51 3.10; H27 -3.61 -3.19 3.53; H28 -2.26 -2.11 3.95; H29 -3.37 -1.66 2.63; Cu(s) -0.17 -0.65 -0.90; Al(s) -2.17 0.57 0.34; Al(s) 1.44 1.37 0.01; Al(s) 1.65 -2.05 0.24; Al(s) -1.61 -2.53 0.41"}}, "notes": ["Whatever has over nine atoms other than H is in a wider cell than the rest. Each energy is taken against its own cell's clean slab."], "doubts": ["Some of these results are doubtful; see the notes after them."], "notes_on_the_results": {"doubts": ["On a rigid slab the saddle has no imaginary mode, so its lowest one is left out of the rates."]}, "run_times": ["a search for a fragment's poses with the learned potential PET-MAD (139 atoms): 784 s on 16 vCPUs (AMD EPYC).", "a search for a step's saddles with the learned potential PET-MAD (139 atoms): 1,666 s on 16 vCPUs (AMD EPYC).", "rev-vdW-DF2 search for a saddle and its ends in our DFT code, with the learned potential PET-MAD choosing the steps (139 atoms): 927 s on 16 vCPUs (AMD EPYC).", "rev-vdW-DF2 relaxation of a slab in our DFT code (110 atoms): 31 s on 16 vCPUs (AMD EPYC).", "rev-vdW-DF2 single point on a slab in our DFT code, with a search for lower electronic states, 3 runs (110 to 139 atoms): 31 to 245 s each on 16 vCPUs (AMD EPYC).", "r²SCAN+rVV10 single point on a slab in our DFT code, with a search for lower electronic states, 2 runs (110 to 139 atoms): 165 to 210 s each on 16 vCPUs (AMD EPYC).", "optB88-vdW single point on a slab in our DFT code, with a search for lower electronic states, 2 runs (110 to 139 atoms): 66 to 90 s each on 16 vCPUs (AMD EPYC, Intel Xeon).", "RPBE single point on a slab in our DFT code, with a search for lower electronic states, 2 runs (110 to 139 atoms): 41 to 72 s each on 16 vCPUs (AMD EPYC).", "searches for saddles and their ends with a learned potential, and not DFT (139 atoms): 60 s on one shared H100.", "rev-vdW-DF2 force constants of an adsorbate by finite differences in our DFT code, 5 runs (139 atoms): 714 to 2,679 s each on 16 vCPUs (AMD EPYC, Intel Xeon)."]}